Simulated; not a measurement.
{"formula": "Cd3Tl2Sb3", "space_group": "C2/m", "property": "effective masses", "method": {"name": "r²SCAN+rVV10 without spin–orbit coupling or phonons, as the bare bands' conductivity masses, averaged over each edge's carriers at 300 K", "program": "The DFT code and BoltzTraP2 26.3.1", "known_error": "Without spin–orbit coupling, masses in compounds of Tl, Pb, Bi, Po or At can be far off, and in our tests on two lead chalcogenides were about four times the measured ones or more."}, "notes": ["A carrier's mass is the harmonic mean over directions.", "The distance to the next band is the least at one k-point, among the states within 0.1 eV of the edge.", "Spin–orbit coupling on its heavy atoms can change the masses markedly.", "Coordinates of k are in the reciprocal axes of the conventional cell.", "The remaining notes are on the crystal's structure and ground state.", "The ground state's band edges weren't searched for again with spin–orbit coupling, so its gap with that may be too wide. The ground state's two gaps alone don't show whether spin–orbit coupling has inverted the bands.", "With spin–orbit coupling a gap in r²SCAN+rVV10 is usually too narrow, unless the bands are inverted, so it needn't be nearer the real one than the gap without."], "caution": "Some of these results are doubtful; see the notes after them.", "values": {"electron_mass_mₑ": 0.1, "electron_masses_by_direction_mₑ": {"along b": 0.076, "normal to the ab plane": 0.1, "along a": 0.17}, "electron_density_of_states_mass_mₑ": 0.25, "effective_density_of_conduction_states_at_300_K_per_cm3": 3.1e+18, "conduction_bottom_at": "near k = (0.03, 0, 0.16)", "distance_to_the_next_conduction_band_eV": 0.33, "hole_mass_mₑ": 0.34, "hole_masses_by_direction_mₑ": {"along b": 0.23, "at 20° from [101]": 0.33, "at 3° from [10−1]": 0.69}, "hole_density_of_states_mass_mₑ": 1.1, "effective_density_of_valence_states_at_300_K_per_cm3": 2.7e+19, "valence_top_at": "zone-boundary point k = (1, 0, −0.5)", "distance_to_the_next_valence_band_eV": 0.02}, "structure": {"cell": {"a": 17.326, "b": 4.898, "c": 11.945, "beta": 112.95}, "sites": [["Cd", "4i", 0.0542, 0, 0.2746], ["Cd", "4i", 0.366, 0, 0.3383], ["Cd", "4i", 0.3948, 0, 0.9283], ["Tl", "4i", 0.1791, 0, 0.891], ["Tl", "4i", 0.3111, 0, 0.6077], ["Sb", "4i", 0.0876, 0, 0.5299], ["Sb", "4i", 0.19, 0, 0.1862], ["Sb", "4i", 0.4661, 0, 0.186]], "relaxed_in": "r²SCAN+rVV10", "starting_structure": "a calculated one from the Materials Project"}, "ground_state": {"method": "r²SCAN+rVV10", "program": "dft", "energy_above_hull_meV_per_atom": 0, "magnetic_order": "none"}, "notes_on_the_results": {"notes": ["HSE06 puts the conduction bottom near k = (0, 0.4, 0.5), so the electrons' masses may differ from these.", "Spin–orbit coupling may invert these bands, which would make these masses false.", "The remaining notes are on the crystal's structure and ground state.", "In r²SCAN+rVV10, a gap as narrow as this crystal's is often half the real one, or less."]}, "run_times": {"this_property": ["r²SCAN+rVV10 single point with band energies, 7 runs (16 atoms, 60 k-points): from 11 s (bands at 1 k-point) to 50 s (bands at 320 k-points) on 16 vCPUs (AMD EPYC), summing to 3.9 min.", "BoltzTraP2, band interpolation and Boltzmann transport (16 atoms, 7 bands, 767 irreducible k-points): 21 s on 4 vCPUs (Intel Xeon).", "Together these used 64 vCPU-minutes."]}}